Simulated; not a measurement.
{"step": "Si2Cl6* → SiCl2SiCl3* + Cl*", "face": "HfSi(210)", "about": "Part of a network of reactions for the thermal atomic layer deposition of HfSi on itself. The slab was cut from the crystal at rev-vdW-DF2's lattice (a = 6.878, b = 3.778, c = 5.234 Å), and is 6.0 Å thick, with its lowest 42% of atoms held and Si outermost. In rev-vdW-DF2 it had the lowest surface energy of 39 endings of 9 low-index faces that aren't polar, each in its smallest cell, at chemical potentials midway between those of the film's equilibria with its two neighbouring solids. In rev-vdW-DF2's tests of this slab with Cl, CO and an adatom, a finer k-mesh than the energies' moved an energy of adsorption by up to 0.004 eV (0.2%), a wider cell (where the site was the same) by 0.009 eV (0.5%), and more held layers by 0.07 eV (4.1%), where the percentages are of those energies' mean size.", "method": "Plane-wave PAW DFT in our DFT code. rev-vdW-DF2 made the structures and vibrations, from starts that learned potentials proposed, and r²SCAN+rVV10, optB88-vdW and RPBE are single points on those structures. optB88-vdW is close kin to rev-vdW-DF2, so their agreement shows little, and RPBE has no dispersion, so it binds large fragments too weakly. A star marks what is adsorbed. Each fragment is alone in its cell on a clean face, where a film that grows is crowded and rough. Energies are electronic, with no zero-point energy unless they say so. The slab is Hf24Si24, with its lowest 20 atoms held, in a cell of 1.07 nm² by 25 Å, with a dipole correction. Its k-mesh is 2×2 shifted for structures and 3×3 for energies, which are extrapolated from a Gaussian smearing of 0.2 eV. Each energy had a search for lower electronic states. rev-vdW-DF2's also tested for a magnet, and the other methods have spin only where it found one. Wavenumbers are with the slab held still, so by the reduced mass the stretch of a bond to one of its atoms is too low, by up to about half where that atom is much the lighter. Reactants and products are each at their lowest found, and apart, from runs that aren't among those timed here. For a metal complex that any cycle doses, a whole silane, H2, O2, O3 and N2O, that is only among the forms in which it lands from the gas. Free molecules and solids were relaxed in rev-vdW-DF2 too, in cells and meshes of their own, and each method has one cutoff for them and the slab. Atoms count as bonded within 1.22 times the sum of their covalent radii plus 0.1 Å, and hollows of different stacking aren't told apart.", "search": "The learned potential PET-MAD began 18 scans and 40 guesses with the bonds half made, and refined the lowest, which it also tried at 24 other places. Another learned potential climbed from 32 copies of the lowest tops. DFT tried 4 of the lowest paths, and a lower one may exist. Moves between sites and conformers are taken to be faster than the step. One calculator jumped between all these structures, which is the likely cause of any warning on its trajectory's energy.", "known_errors": ["Against 15 barriers of small molecules on Ru, Rh, Ir and NiAl, derived from measurements (three are those of functionals that match molecular beams, one of them RPBE), the mean absolute error was 0.41 eV (46% of the mean size) in rev-vdW-DF2, 0.50 (55%) in r²SCAN+rVV10, 0.35 (39%) in optB88-vdW and 0.16 (18%) in RPBE. On average rev-vdW-DF2 put the 7 from the gas 0.56 eV (77%) too low, the 5 splittings on the surface 0.29 eV (31%) too low and the 3 recombinations 0.28 eV (22%) too high. In rev-vdW-DF2, 29 differences between them of over 0.2 eV (0.87 on average) were 58% off, and 86% had the right sign. So rev-vdW-DF2 missed our pass mark (0.2 eV and 25%, with differences under 50% off and 85% right in sign). RPBE met it. Trends between faces are barely tested. No measured case had a halogen, a precursor or a large ligand, or was on Mo or a silicide.", "A random 162 steps were searched again on PET-MAD alone, about three times as hard and from another seed. In rev-vdW-DF2 its top was over 0.1 eV lower (about 14% of a typical barrier) in 24, and that much higher in 11. Only 10 of the lower ones were converged saddles that lead to the products, and those were at most 0.5 eV lower.", "As a test of the program alone, VASP made r²SCAN+rVV10 single points on the same structures for 1099 steps of smaller fragments without spin. Its barriers differed from our DFT code's by a mean 0.004 eV (0.6% of their mean size), and by at most 0.03."], "outcome": "On the lowest proposed path DFT found no saddle, and its start relaxed straight to the products. The top is no stationary point: DFT relaxed it with its reacting coordinates held where PET-MAD's path was highest, and with springs on any other bond within the adsorbate that was about to part.", "reaction_energy_eV": {"rev-vdW-DF2": -1.77, "r²SCAN+rVV10": -1.87, "optB88-vdW": -1.81, "RPBE": -2.02, "range": "0.25 eV, 13% of their mean size (0.10 eV without RPBE)", "signs": "agree"}, "in_rev-vdW-DF2": {"apart": {"Si2Cl6*": "Cl to 1 Hf (×4); Si to 1 Si", "Cl*": "Cl to 1 Hf", "SiCl2SiCl3*": "Cl to 1 Hf (×3); Si to 1 Hf"}, "along_the_path": {"top": {"eV_against_the_top_on_the_structures_mesh": 0.0, "parting_Si2–Cl3_Å": 2.59, "bonded": "Si to 1 Hf and 1 Si; Cl to 1 Hf (×3)"}, "after": {"eV_against_the_top_on_the_structures_mesh": -0.39, "parting_Si2–Cl3_Å": 4.03, "bonded": "Si to 2 Hf; Cl to 1 Hf (×3)"}}, "at_the_top": {"bonds_to_the_slab_Å": {"Si2–Si(s)": [2.77], "Si2–Hf(s)": [2.81], "Cl3–Hf(s)": [2.49], "Cl4–Hf(s)": [2.5], "Cl8–Hf(s)": [2.65]}, "own_bonds_Å": {"Cl1–Si2": 2.12, "Si2–Cl3": 2.59, "Si2–Cl4": 2.57, "Si2–Si5": 2.44, "Si5–Cl6": 2.07, "Si5–Cl7": 2.06, "Si5–Cl8": 2.22}, "bader_charge_e": -1.33, "bader_charges_e": {"Cl1": -0.7, "Si2": 0.99, "Cl3": -0.64, "Cl4": -0.64, "Si5": 1.8, "Cl6": -0.72, "Cl7": -0.7, "Cl8": -0.72}, "work_function_eV": {"clean": 4.4, "with_it": 5.21}, "d_band_centre_of_the_bonded_atoms_when_clean_eV": 1.39, "largest_move_of_a_slab_atom_Å": 0.21, "wavenumbers_cm-1": "101i 27 42 50 56 69 79 85 89 97 112 131 165 178 188 206 229 252 267 283 388 452 522 553", "structure_Å": "Cl1 0.00 0.00 3.34; Si2 -1.11 1.08 1.88; Cl3 0.97 2.60 2.05; Cl4 -2.67 -0.95 2.15; Si5 -2.61 2.31 3.36; Cl6 -2.02 4.27 3.66; Cl7 -3.23 1.54 5.16; Cl8 -4.55 2.52 2.32; Hf(s) -1.59 1.65 -0.82; Si(s) 0.13 -0.40 -0.11; Hf(s) 1.68 1.94 -0.25; Hf(s) -2.29 -1.58 -0.24; Hf(s) -4.59 3.03 -0.28"}}, "notes": ["In RPBE the reactant lies above the free molecule at this structure, so that method's rates here mean little.", "In rev-vdW-DF2, r²SCAN+rVV10, optB88-vdW, RPBE the top lies below the reactants or the products, so the barrier is at least the rise to the higher of those."], "doubts": ["Some of these results are doubtful; see the notes after them."], "notes_on_the_results": {"doubts": ["Si2Cl6* has a pose 0.41 eV lower in rev-vdW-DF2 that counts as broken, though its Cl–Si distance is only 2.83 Å, so its energy depends on where a bond is taken to end."]}, "run_times": ["a search for a fragment's poses with the learned potential PET-MAD (56 atoms): 435 s on 16 vCPUs (Intel Xeon).", "a search for a step's saddles with the learned potential PET-MAD (56 atoms): 547 s on 16 vCPUs (AMD EPYC).", "rev-vdW-DF2 search for a saddle and its ends in our DFT code, with the learned potential PET-MAD choosing the steps, 2 runs (56 atoms): 650 to 776 s each on 16 vCPUs (AMD EPYC, Intel Xeon).", "rev-vdW-DF2 relaxation of a slab in our DFT code (48 atoms): 69 s on 16 vCPUs (Intel Xeon).", "rev-vdW-DF2 single point on a slab in our DFT code, with a search for lower electronic states, 3 runs (48 to 56 atoms): 46 to 840 s each on 16 vCPUs (AMD EPYC, Intel Xeon).", "r²SCAN+rVV10 single point on a slab in our DFT code, with a search for lower electronic states, 2 runs (48 to 56 atoms): 94 to 107 s each on 16 vCPUs (AMD EPYC).", "optB88-vdW single point on a slab in our DFT code, with a search for lower electronic states, 2 runs (48 to 56 atoms): 38 to 55 s each on 16 vCPUs (AMD EPYC, Intel Xeon).", "RPBE single point on a slab in our DFT code, with a search for lower electronic states, 2 runs (48 to 56 atoms): 33 to 42 s each on 16 vCPUs (AMD EPYC).", "searches for saddles and their ends with a learned potential, and not DFT (56 atoms): 27 s on one shared H100.", "rev-vdW-DF2 force constants of an adsorbate by finite differences in our DFT code, 2 runs (56 atoms): 407 to 838 s each on 16 vCPUs (Intel Xeon)."]}